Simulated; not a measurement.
{"material": "amorphous SiO₂/largely crystalline HfO₂ with an oxide layer of 50% Bi and 50% Ge", "family": "dipole layers between amorphous silica and largely crystalline hafnia", "design": {"dopant": "Ge", "codopant": "Bi", "share": 50}, "added_cations_1e14_per_cm2": {"Bi": 3.63, "Ge": 3.63}, "method": "Learned potentials made this structure. NEP89 quenched the two films, and PET-MAD relaxed them, and then, with every mass set to 25 u, melted the middle of the stack at 5000 K, held it at 3200 K for 4.5 ps, cooled it to 1400 K in 9 ps and then to 100 K, and relaxed it. r²SCAN at 500 eV (PAW, Γ point, dipole correction) then relaxed it for up to 12 steps, towards 0.12 eV/Å. Atoms tagged 0 stayed where the potentials put them, and those tagged 2 moved as one body. The undoped stacks' and crystalline oxides' values were calculated beforehand in the DFT code, with the same PAW files. A threshold shift is the vacuum step of a blank, which is the same stack with a layer of HfO₂, less this stack's.", "check_against_measurements": "This method missed its check: for six elements, differences between mean shifts were 0.32 V off, where 0.25 was allowed and predicting no change gives 0.44. That supports a large change's direction, and not its size. The other quantities are unchecked. No measured shift was compared for Bi. No measured shift was compared for Ge.", "limits": "There is no silicon channel, gate metal or fixed charge, and the layer was put at the interface by hand. The potentials have no explicit long-range electrostatics. PET-MAD's energies favour large dipoles more than r²SCAN's do, so it probably exaggerates differences between layers. The slab's free faces can set its gap. The melt's height is fixed by an assumed volume for each oxide, which the added thickness mostly repeats.", "note": "This is one small glass. Its step scatters from glass to glass by 0.6 to 1.2 V, depending on the layer, so only the mean of many is a prediction. A state's shares are as the DFT code divides it among the atoms, and another division would give other shares.", "zero_of_the_shifts": "The blank only adds HfO₂ to HfO₂, which should shift nothing, yet its vacuum step lies 0.26 ± 0.05 V from that of the stack with no layer, for an unknown cause. So the zero of these shifts is unsure by about that much, and those from the blank were mostly more negative than the measured ones.", "threshold_shift_of_all_cells_V": {"mean": -0.493, "standard_error": 0.067, "cells": 128, "mean_from_the_stack_with_no_layer": -0.228}, "r2SCAN": {"vacuum_step_hafnia_less_silica_eV": 0.181, "slab_gap_eV": 2.874, "highest_filled_state_shares": {"Si": 0.0, "O": 0.95, "Hf": 0.05, "Bi": 0.0, "Ge": 0.0}, "lowest_empty_state_shares": {"Si": 0.01, "O": 0.44, "Hf": 0.04, "Bi": 0.5, "Ge": 0.02}, "threshold_shift_V": -1.959, "largest_force_left_eV_per_angstrom": 0.286, "dopants": {"Bi": {"effective_coordination_number": 3.23, "oxygen_bond_angstrom": 2.142, "share_of_its_oxygens_on_Si": 0.09, "share_of_its_oxygens_on_Hf": 0.73}, "Ge": {"effective_coordination_number": 3.96, "oxygen_bond_angstrom": 1.752, "share_of_its_oxygens_on_Si": 0.44, "share_of_its_oxygens_on_Hf": 0.5}}, "Si_O_Si_bridges": 43, "oxygens_on_one_Si": 10, "O_O_bonds": 0}, "structure_from_the_learned_potentials": {"cell_angstrom": [10.5, 10.5, 29.0], "elements": "Si O O Si O O O O O O O O O O Si O O O O Si O Si O Si O O O Si O O Si O Si Si O O O O O Si O O Si Si Si Si Si O O O O O O Si Si O O O Si Si Si Si O O O O O O Si Si O O O O O Hf O O Hf Hf O O O Hf Hf O Hf O Hf O O Hf O O O O O O O O O O Hf Hf O Hf O Hf Hf Hf O O Hf O O O O O O O O Hf O O O O O O Hf O O Hf O Hf Hf O Hf O Hf Hf Hf O O O O Bi Bi O O O Bi O Ge O Ge O O Ge O Ge O Bi O O O O", "tags": "0110000011001011011111110101001001100110111010111110011011000011000001101222211212122212221112222212212111211111211122111211212112221111222121221111111111111111111111", "positions_angstrom": [[5.218, 5.362, 7.803], [1.221, 6.164, 11.456], [8.044, 3.816, 9.104], [4.324, 3.213, 5.914], [1.137, 1.319, 5.73], [6.629, 0.207, 5.932], [0.399, 10.289, 7.884], [4.559, 6.758, 7.244], [2.361, 4.512, 9.712], [2.39, 1.283, 12.42], [2.836, 3.386, 5.272], [2.194, 7.564, 6.46], [0.774, 8.113, 9.773], [7.838, 1.337, 8.049], [1.513, 3.26, 9.118], [9.554, 5.998, 9.857], [4.456, 1.588, 6.043], [9.054, 9.374, 9.568], [6.173, 6.938, 11.555], [1.608, 2.61, 13.008], [5.421, 5.534, 9.374], [4.434, 9.792, 9.223], [3.616, 0.109, 10.345], [5.635, 2.773, 11.278], [0.028, 6.51, 5.311], [0.049, 2.494, 12.653], [10.154, 7.907, 7.465], [0.062, 6.956, 10.698], [5.563, 3.87, 5.038], [4.366, 4.037, 7.336], [3.408, 3.338, 15.311], [4.326, 9.26, 6.091], [7.028, 4.199, 5.74], [9.366, 4.718, 8.872], [8.393, 1.639, 13.711], [3.38, 8.829, 8.456], [7.637, 2.713, 5.948], [5.504, 8.928, 10.06], [4.06, 2.641, 10.984], [1.472, 2.885, 6.008], [3.818, 5.828, 11.448], [7.333, 9.284, 11.923], [5.915, 8.556, 11.578], [0.607, 7.782, 6.142], [2.408, 5.096, 11.23], [0.201, 0.11, 6.262], [9.269, 1.531, 12.337], [6.003, 4.323, 11.584], [8.095, 9.288, 15.48], [6.114, 1.932, 12.557], [4.906, 8.956, 12.755], [1.792, 2.91, 7.6], [9.182, 0.542, 5.951], [5.357, 5.676, 10.973], [7.806, 2.231, 9.439], [9.522, 5.233, 7.361], [6.276, 2.156, 9.939], [1.762, 1.926, 9.984], [10.381, 8.952, 8.697], [7.81, 1.194, 6.448], [5.103, 0.162, 6.484], [3.623, 8.076, 7.03], [10.476, 3.632, 9.287], [8.654, 1.848, 10.823], [5.194, 0.178, 8.092], [0.514, 9.245, 5.427], [6.644, 5.122, 7.035], [0.252, 3.848, 5.535], [9.777, 5.136, 5.774], [2.98, 1.45, 10.909], [3.42, 4.924, 15.581], [8.309, 4.967, 5.052], [5.529, 9.296, 18.321], [5.371, 8.368, 22.138], [5.372, 5.649, 21.953], [1.874, 6.904, 23.535], [1.874, 5.65, 21.953], [6.866, 6.905, 19.323], [0.088, 8.498, 18.482], [5.369, 1.648, 23.526], [9.573, 2.196, 19.589], [3.619, 0.355, 23.891], [3.617, 9.669, 20.366], [7.12, 9.486, 22.423], [0.122, 4.241, 22.441], [1.868, 3.123, 22.144], [3.634, 8.785, 17.442], [7.118, 2.796, 23.961], [8.868, 1.648, 23.529], [8.871, 3.127, 22.148], [7.264, 6.418, 16.281], [3.713, 3.006, 18.718], [6.92, 4.229, 20.231], [7.12, 8.05, 23.957], [1.864, 0.4, 21.94], [8.875, 5.655, 21.959], [8.868, 0.401, 21.94], [1.873, 8.37, 22.137], [10.458, 6.968, 19.689], [0.119, 2.795, 23.962], [5.369, 0.398, 21.939], [5.398, 4.216, 18.19], [3.621, 4.238, 22.433], [2.013, 0.363, 19.788], [1.899, 5.102, 18.0], [5.502, 5.532, 19.701], [3.623, 8.052, 23.956], [1.645, 6.069, 19.898], [7.059, 2.914, 18.618], [0.012, 3.478, 18.526], [10.484, 0.26, 15.474], [3.665, 1.735, 20.244], [5.372, 6.902, 23.536], [3.608, 4.649, 20.149], [4.257, 6.685, 18.016], [3.189, 0.154, 18.078], [7.118, 0.354, 23.896], [3.624, 5.607, 23.908], [7.022, 9.616, 20.337], [8.088, 1.264, 17.579], [2.105, 8.066, 18.719], [3.622, 9.487, 22.419], [10.464, 7.899, 16.608], [5.032, 8.819, 15.7], [7.122, 5.607, 23.913], [7.233, 3.435, 15.371], [8.872, 8.373, 22.145], [0.105, 9.85, 20.316], [8.769, 0.435, 19.744], [5.372, 3.122, 22.142], [0.129, 5.608, 23.916], [1.868, 1.648, 23.528], [7.056, 1.527, 20.076], [5.228, 0.416, 19.806], [8.473, 0.669, 15.712], [2.042, 2.712, 14.567], [0.123, 9.489, 22.421], [0.116, 0.354, 23.896], [8.874, 6.905, 23.542], [1.475, 1.194, 16.74], [7.121, 4.241, 22.438], [1.71, 2.241, 18.748], [3.619, 2.796, 23.957], [0.126, 8.051, 23.955], [8.573, 9.166, 18.447], [4.44, 10.353, 14.36], [0.865, 8.765, 15.002], [0.627, 10.499, 18.096], [2.621, 7.458, 16.096], [0.504, 4.472, 20.213], [8.654, 4.923, 15.895], [6.337, 0.849, 15.094], [8.953, 9.251, 11.322], [9.671, 7.731, 11.822], [3.026, 5.983, 16.93], [4.66, 2.934, 14.404], [2.519, 9.991, 15.752], [7.004, 8.529, 18.922], [2.157, 3.966, 12.342], [6.386, 2.398, 14.252], [0.175, 2.7, 16.665], [6.77, 7.84, 14.854], [9.818, 10.49, 12.18], [8.624, 4.206, 17.837], [3.235, 2.531, 16.697], [5.334, 1.805, 18.313]]}, "structure_after_r2SCAN": {"cell_angstrom": [10.5, 10.5, 29.0], "elements": "Si O O Si O O O O O O O O O O Si O O O O Si O Si O Si O O O Si O O Si O Si Si O O O O O Si O O Si Si Si Si Si O O O O O O Si Si O O O Si Si Si Si O O O O O O Si Si O O O O O Hf O O Hf Hf O O O Hf Hf O Hf O Hf O O Hf O O O O O O O O O O Hf Hf O Hf O Hf Hf Hf O O Hf O O O O O O O O Hf O O O O O O Hf O O Hf O Hf Hf O Hf O Hf Hf Hf O O O O Bi Bi O O O Bi O Ge O Ge O O Ge O Ge O Bi O O O O", "tags": "0110000011001011011111110101001001100110111010111110011011000011000001101222211212122212221112222212212111211111211122111211212112221111222121221111111111111111111111", "positions_angstrom": [[5.218, 5.362, 7.803], [1.261, 6.181, 11.452], [8.028, 3.813, 9.114], [4.324, 3.213, 5.914], [1.137, 1.319, 5.73], [6.629, 0.207, 5.932], [0.399, 10.289, 7.884], [4.559, 6.758, 7.244], [2.332, 4.488, 9.716], [2.208, 1.221, 12.332], [2.836, 3.386, 5.272], [2.194, 7.564, 6.46], [0.786, 8.121, 9.766], [7.838, 1.337, 8.049], [1.5, 3.229, 9.117], [9.608, 5.961, 9.839], [4.456, 1.588, 6.043], [9.016, 9.292, 9.52], [6.189, 6.869, 11.507], [1.394, 2.535, 12.891], [5.379, 5.5, 9.375], [4.448, 9.777, 9.228], [3.646, 0.085, 10.363], [5.594, 2.715, 11.25], [0.028, 6.51, 5.311], [-0.148, 2.502, 12.482], [10.154, 7.907, 7.465], [0.091, 6.94, 10.677], [5.563, 3.87, 5.038], [4.366, 4.037, 7.336], [3.084, 2.52, 15.225], [4.326, 9.26, 6.091], [7.028, 4.199, 5.74], [9.367, 4.684, 8.868], [8.399, 1.303, 13.709], [3.38, 8.829, 8.456], [7.637, 2.713, 5.948], [5.511, 8.884, 10.037], [4.004, 2.608, 11.041], [1.472, 2.885, 6.008], [3.819, 5.727, 11.499], [7.336, 9.227, 11.882], [5.935, 8.486, 11.549], [0.607, 7.782, 6.142], [2.388, 5.043, 11.245], [0.201, 0.11, 6.262], [9.17, 1.401, 12.29], [5.994, 4.254, 11.58], [7.81, 8.736, 15.138], [6.133, 1.805, 12.445], [4.912, 8.826, 12.724], [1.792, 2.91, 7.6], [9.182, 0.542, 5.951], [5.349, 5.604, 10.979], [7.74, 2.226, 9.428], [9.522, 5.233, 7.361], [6.183, 2.199, 9.846], [1.779, 1.869, 9.909], [10.381, 8.952, 8.697], [7.81, 1.194, 6.448], [5.103, 0.162, 6.484], [3.623, 8.076, 7.03], [10.452, 3.566, 9.258], [8.508, 1.748, 10.8], [5.194, 0.178, 8.092], [0.514, 9.245, 5.427], [6.644, 5.122, 7.035], [0.252, 3.848, 5.535], [9.777, 5.136, 5.774], [2.942, 1.403, 10.905], [3.496, 3.976, 15.718], [8.309, 4.967, 5.052], [5.099, 8.203, 18.164], [4.861, 7.201, 21.954], [4.862, 4.482, 21.769], [1.365, 5.736, 23.351], [1.364, 4.483, 21.769], [6.41, 5.805, 19.33], [-0.354, 7.392, 18.238], [4.859, 0.481, 23.343], [9.203, 0.965, 19.492], [3.11, -0.812, 23.707], [3.112, 8.542, 20.162], [6.61, 8.319, 22.24], [-0.388, 3.074, 22.257], [1.359, 1.956, 21.961], [3.223, 7.756, 17.321], [6.608, 1.628, 23.777], [8.358, 0.481, 23.345], [8.361, 1.959, 21.964], [6.983, 6.094, 16.668], [3.23, 1.913, 18.543], [6.429, 3.101, 20.085], [6.61, 6.883, 23.773], [1.355, -0.767, 21.756], [8.365, 4.487, 21.775], [8.358, -0.766, 21.756], [1.363, 7.203, 21.953], [9.975, 5.804, 19.366], [-0.391, 1.628, 23.778], [4.86, -0.77, 21.755], [4.924, 3.142, 18.042], [3.111, 3.071, 22.25], [1.532, -0.734, 19.63], [1.535, 4.002, 17.793], [5.024, 4.439, 19.593], [3.113, 6.885, 23.772], [1.138, 4.883, 19.707], [6.551, 1.82, 18.458], [-0.531, 2.236, 18.338], [10.296, -0.812, 15.181], [3.165, 0.63, 20.066], [4.862, 5.735, 23.352], [3.103, 3.512, 19.979], [3.849, 5.693, 18.05], [2.767, -0.889, 17.924], [6.608, -0.814, 23.712], [3.114, 4.44, 23.724], [6.547, 8.452, 20.142], [7.664, 0.446, 17.339], [1.636, 6.999, 18.48], [3.112, 8.319, 22.236], [10.03, 6.802, 16.326], [4.803, 8.079, 15.592], [6.612, 4.44, 23.73], [6.637, 3.449, 14.977], [8.362, 7.206, 21.962], [-0.371, 8.687, 20.117], [8.274, -0.749, 19.653], [4.862, 1.955, 21.958], [-0.381, 4.44, 23.733], [1.358, 0.481, 23.344], [6.587, 0.389, 19.877], [4.756, -0.706, 19.633], [8.409, 0.098, 15.522], [1.627, 2.533, 14.473], [-0.387, 8.321, 22.238], [-0.394, -0.814, 23.713], [8.364, 5.738, 23.358], [1.13, 0.018, 16.564], [6.611, 3.073, 22.255], [1.256, 1.152, 18.479], [3.109, 1.629, 23.773], [-0.384, 6.884, 23.771], [8.123, 8.1, 18.26], [4.307, 9.812, 14.52], [0.6, 7.695, 14.786], [0.226, 9.365, 17.89], [2.344, 6.394, 15.94], [0.012, 3.297, 19.953], [8.196, 4.432, 16.071], [6.233, 0.462, 14.951], [8.943, 9.185, 11.278], [9.67, 7.675, 11.796], [2.711, 4.977, 16.894], [4.251, 2.058, 14.214], [2.21, 8.902, 15.624], [6.573, 7.35, 18.674], [2.019, 3.905, 12.315], [6.066, 2.024, 14.184], [-0.428, 1.369, 16.421], [6.562, 7.157, 14.863], [9.87, 10.442, 12.006], [8.165, 3.193, 17.736], [2.817, 1.454, 16.414], [4.845, 0.709, 18.145]]}, "run_times": ["melt and quench of 2 cells with the learned potential PET-MAD, 64 runs (166 atoms): 2,166 to 7,622 s each on 4 vCPUs (AMD EPYC, Intel Xeon).", "r²SCAN relaxation, 128 runs (166 atoms): 136 to 1,329 s each on 16 vCPUs (AMD EPYC, Intel Xeon).", "HSE06 single point, 4 runs (166 atoms): 404 to 640 s each on 16 vCPUs (AMD EPYC, Intel Xeon)."]}